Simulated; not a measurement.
{"property": "how strain changes a hop's barrier", "host": "crystalline InGaZnO4 with Ga and Zn ordered", "formula": "InGaZnO4", "defect": "an interstitial Fe", "symbol": "Fe_i", "method": "Plane-wave PAW DFT, in a supercell of 168 sites with one k-point away from Γ, Gaussian smearing of 0.01 eV and no symmetry, at 0 K and without vibrations, dispersion or spin–orbit coupling. The starts are the lowest form and the highest saddle of the lowest path for long-range travel that a search with elastic bands had found in r²SCAN, without strain and with an older build. r²SCAN relaxed the atoms to 0.005 eV/Å without strain, and to 0.01 at each strain of the series. The saddle, to twice those forces, came from a minimum-mode search that tested its curvature and order once but not its ends, and was mostly followed by relaxations across that mode and our own Newton steps along it. HSE06 and PBEsol each moved the atoms again, without strain. Each method has its own lattice and elastic constants, and its cutoff's middle is 570 eV in r²SCAN, 510 eV in HSE06 and 510 eV in PBEsol. Each relaxed cell was searched for lower electronic states, with an open shell's net spin held. A strained one starts from the unstrained structure and magnetic order, so another form may come lower under strain. Dipoles come from the stress less the perfect supercell's, averaged over the defect's own symmetry. Charged formation energies have Kumagai and Oba's correction, with r²SCAN's static permittivity and its slope in the strain. Their dipoles take the band edge's own slope, in place of the program's estimated offset. A barrier is a plain difference of energies.", "known_error": "This kind missed its check against measurements. The main methods missed five measured migration volumes, all small, by 93% of their mean size on average. Only one was in a host with a gap, germanium, where r²SCAN has the right sign but over twice the size. No saddle's anisotropy was checked. A migration volume can depend on the supercell's size, mostly in oxides and Ge. In r²SCAN a larger supercell changed 13 of 77 migration volumes by over 10% and 0.5 Å³, with a median of 19% among those. Ten of them were among the 32 in oxides, and two among the five in Ge.", "definitions": "Strain and stress are positive in tension. The conventional cell's a lies along x and its b in the plane of x and y, and tensors are listed as xx, yy, zz, yz, xz and xy. The elastic dipole is minus the formation energy's slope in the strain, with the atoms' chemical potentials fixed. The relaxation volume is that energy's slope in the pressure, where 1 Å³ is 6.24 meV/GPa. It's the crystal's change of volume at a fixed number of sites. An atom's listed neighbours are only its nearest, and may leave out bonds that are over about a tenth longer. A charged defect's values depend on where its electrons go, and have the Fermi level tied to the valence band's top unless they name the conduction band. Where a strain splits either edge, dipoles and slopes take its mean. The barrier is the saddle's energy over the lowest form's, which needn't lie beside it, and leaves out the defect's formation. The migration dipole is the saddle's less the mean over the lowest form's orientations, and a positive migration volume means that pressure raises the barrier. Under biaxial strain the crystal is a film on the named plane with a free face, and under uniaxial stress a bar along the named direction with free sides, both by linear elasticity.", "notes": ["In its lowest form the added Fe has taken a site of Zn, and the lattice nearby has made room for the Zn that it ousted.", "This charge needn't be the stable one at a given Fermi level.", "Without strain, one such path runs only along one line, or any equivalent one, and the search found none as low that spreads further.", "All the methods share a supercell and k-point that needn't have the host's symmetry. Where an unpaired electron has nearly equal orbitals to choose from, that can pick one or turn the dipole.", "At a biaxial strain of -2% in r²SCAN, the saddle may have changed its form, as an atom moved 0.50 Å and its energy is 17 meV higher than the stresses account for."], "host_crystal": {"space_group": "P2/m", "a_b_c_Å": {"r²SCAN": [5.758, 3.296, 8.828], "HSE06": [5.751, 3.292, 8.862], "PBEsol": [5.761, 3.3, 8.824]}, "β_in_r²SCAN_degrees": 103.1, "volume_per_atom_Å3": {"r²SCAN": 11.65, "HSE06": 11.67, "PBEsol": 11.67}, "bulk_modulus_GPa": {"r²SCAN": 176, "HSE06": 171, "PBEsol": 168}, "elastic_constants_in_r²SCAN_GPa": {"C11": 273, "C12": 148, "C13": 137, "C15": 7, "C22": 276, "C23": 134, "C25": -10, "C33": 220, "C35": 2, "C44": 71, "C46": -10, "C55": 70, "C66": 61}, "band_gap_eV": {"r²SCAN": 1.79, "HSE06": 3.03, "PBEsol": 1.14}, "gap_under_pressure_meV_per_GPa": {"r²SCAN": 19.7, "HSE06": 23.1, "PBEsol": 20.7}}, "lowest_form": {"charge": 3, "net_spin_μB": 5, "structure_in_r²SCAN": {"point_group_within_0.04_Å": "1", "in_words": "One Fe has 5 O at 1.85 to 2.13 Å, and lies 0.17 Å from a site of Zn, which in the perfect crystal has 5 neighbours at a mean 2.05 Å. One Zn lies between the sites, with 4 O at 1.92 to 1.96 Å, 1 In at 2.46 Å and 1 Fe at 2.71 Å. One In lies between the sites, with 4 O at 2.05 to 2.09 Å and 1 Zn at 2.46 Å. A site of In, which in the perfect crystal has 6 neighbours at a mean 2.19 Å, is empty, with 6 O at 2.15 to 2.43 Å from its middle. The largest moments, in μB, are 4.04 on Fe, 0.22 on O, 0.17 on O and 0.15 on O.", "nearest_atoms_Å": ["Zn 0.31 -0.46 -0.52", "In 0.18 -0.45 1.94", "Fe -0.73 1.32 -2.28", "O 0.29 2.86 -2.39", "O -2.62 1.26 -2.39", "O -0.72 -2.04 -0.18", "O 2.22 -0.42 -0.35", "O 0.33 -0.34 -2.45", "O -0.72 1.20 -0.26", "O 1.28 -2.17 1.97", "O -1.87 -0.41 2.06", "O 1.25 1.31 1.94", "O 0.11 -0.43 4.03", "O -0.58 1.24 -4.40"]}, "Bader_charges_and_volumes_in_r²SCAN": "Fe +1.80 e and 8.8 Å³; Zn +1.21 e and 9.3 Å³; In +1.80 e and 12.3 Å³; the perfect host's Ga +1.97 e and 8.1 Å³; the perfect host's In +1.96 e and 11.7 Å³; the perfect host's O -1.32 e and 13.0 Å³; the perfect host's Zn +1.34 e and 9.9 Å³", "elastic_dipole_eV": {"r²SCAN": [18.1, 9.9, 42.3, -0.3, -1.2, -0.3], "HSE06": [16.6, 7.9, 40.4, -0.5, -0.1, -0.4], "PBEsol": [16.9, 9.3, 40.2, -0.2, -1.0, -0.2]}, "relaxation_volume_Å3": {"r²SCAN": 25.0, "HSE06": 25.3, "PBEsol": 24.1}, "relaxation_volume_with_the_Fermi_level_at_the_conduction_band_Å3": {"r²SCAN": 34.5, "HSE06": 36.4, "PBEsol": 34.1}}, "saddle": {"charge": 3, "net_spin_μB": 5, "structure_in_r²SCAN": {"point_group_within_0.04_Å": "1", "in_words": "One Fe lies between the sites, with 3 O at 1.82 to 1.89 Å. One In lies between the sites, with 5 O at 2.05 to 2.22 Å and 1 Fe at 2.66 Å. A site of In, which in the perfect crystal has 6 neighbours at a mean 2.19 Å, is empty, with 1 O at 1.82 Å, 1 O at 1.99 Å and 4 O at 2.32 to 2.53 Å from its middle. The host's other largest moves are O by 0.35 Å, Zn by 0.35 Å, O by 0.34 Å and O by 0.31 Å. The largest moments, in μB, are 3.90 on Fe, 0.23 on O, 0.22 on O and 0.20 on O.", "nearest_atoms_Å": ["In 0.28 0.46 -1.10", "Fe -0.38 -0.63 1.24", "O 0.92 1.55 0.73", "O 1.16 -1.58 0.95", "O -2.01 0.19 1.04", "O -0.10 0.03 2.98", "O -0.80 -1.34 -1.07", "O -1.02 2.04 -1.30", "O 2.30 0.14 -1.37", "O 0.25 0.26 -3.23", "O -1.65 -2.83 1.03", "Zn 1.20 -1.63 3.12"]}, "Bader_charges_and_volumes_in_r²SCAN": "Fe +1.64 e and 8.6 Å³; In +1.85 e and 11.9 Å³", "elastic_dipole_eV": {"r²SCAN": [21.7, 9.0, 41.3, -1.8, -2.1, -3.9], "HSE06": [20.9, 7.5, 40.3, -1.6, -1.0, -4.2], "PBEsol": [20.2, 8.6, 39.2, -1.4, -1.6, -3.2]}, "relaxation_volume_Å3": {"r²SCAN": 25.2, "HSE06": 26.2, "PBEsol": 24.3}, "relaxation_volume_with_the_Fermi_level_at_the_conduction_band_Å3": {"r²SCAN": 34.7, "HSE06": 37.2, "PBEsol": 34.3}}, "hop": {"largest_moves_between_its_ends": "Fe by (0.7, 1.6, -0.1) Å", "barrier_eV": {"r²SCAN": 1.19, "HSE06": 1.18, "PBEsol": 0.99}, "migration_dipole_eV": {"r²SCAN": [3.7, -0.9, -1.0, -1.8, -0.9, -3.9], "HSE06": [4.4, -0.4, 0.0, -1.6, -1.0, -4.2], "PBEsol": [3.3, -0.6, -1.0, -1.4, -0.6, -3.2]}, "migration_volume_Å3": {"r²SCAN": 0.3, "HSE06": 0.9, "PBEsol": 0.2}, "slopes_of_the_barrier": {"meV_per_%_of_biaxial_strain": {"(0 0 1)": {"r²SCAN": -40, "HSE06": -39, "PBEsol": -38}}, "meV_per_%_of_strain_under_uniaxial_stress": {"[1 0 0]": {"r²SCAN": -46, "HSE06": -46, "PBEsol": -40}}}, "classical_rates_with_an_assumed_prefactor_of_1e13_per_s": {"at_400_°C": {"log10_of_hops_per_s": {"r²SCAN": 4.1, "HSE06": 4.2, "PBEsol": 5.6}, "factor_at_1_GPa_of_pressure": {"r²SCAN": 0.97, "HSE06": 0.91, "PBEsol": 0.97}, "range_of_the_methods_in_decades": 1.5}}}, "agreement_of_the_methods": "Each of the defect's volumes and slopes has 3 methods. Of the 7 that aren't close to zero, they agree on every sign, and their range is a median 7% of the largest size.", "series_in_r²SCAN": {"hydrostatic_pressure": {"volume_change_%": [-1.5, 0.0, 1.5], "pressure_GPa": [2.74, 0.0, -2.53], "lowest_form": {"mean_distance_from_Fe_to_its_4_nearest_O_Å": [1.932, 1.939, 1.945]}, "saddle": {"mean_distance_from_Fe_to_its_3_nearest_O_Å": [1.85, 1.852, 1.853]}, "barrier_eV": [1.189, 1.189, 1.181]}, "biaxial_strain_on_(0 0 1)": {"strain_%": [-2.0, -1.0, 0.0, 1.0, 2.0], "stress_GPa": [-5.51, -2.65, 0.0, 2.46, 4.73], "volume_change_per_unit_strain": 0.77, "lowest_form": {"mean_distance_from_Fe_to_its_4_nearest_O_Å": [1.926, 1.932, 1.939, 1.945, 1.951]}, "saddle": {"mean_distance_from_Fe_to_its_3_nearest_O_Å": [1.816, 1.844, 1.852, 1.857, 1.861]}, "barrier_eV": [1.145, 1.222, 1.189, 1.146, 1.1]}, "uniaxial_stress_along_[1 0 0]": {"strain_%": [-1.0, 0.0, 1.0], "stress_GPa": [-1.65, 0.0, 1.64], "volume_change_per_unit_strain": 0.25, "lowest_form": {"mean_distance_from_Fe_to_its_4_nearest_O_Å": [1.936, 1.939, 1.941]}, "saddle": {"mean_distance_from_Fe_to_its_3_nearest_O_Å": [1.848, 1.852, 1.855]}, "barrier_eV": [1.235, 1.189, 1.144]}}, "run_times": ["r²SCAN relaxation and search for lower states of the perfect supercell, in the DFT code (168 atoms): 88 s on 16 vCPUs (AMD EPYC).", "r²SCAN relaxation and search for lower states, in the DFT code (169 atoms): 186 s on 16 vCPUs (AMD EPYC).", "r²SCAN relaxations and searches for lower states under strain of the perfect supercell, in the DFT code, 3 runs (168 atoms): 141 to 273 s each on 16 vCPUs (AMD EPYC).", "r²SCAN relaxations and searches for lower states under strain, in the DFT code (169 atoms): 883 s on 16 vCPUs (AMD EPYC).", "r²SCAN saddle search and search for lower states, in the DFT code (169 atoms): 780 s on 16 vCPUs (AMD EPYC).", "r²SCAN saddle searches and searches for lower states under strain, in the DFT code (169 atoms): 1,893 s on 16 vCPUs (AMD EPYC).", "HSE06 relaxation and search for lower states of the perfect supercell, in the DFT code (168 atoms): 39 s on one H100.", "HSE06 relaxation and search for lower states, in the DFT code (169 atoms): 40 s on one H200.", "HSE06 saddle search and search for lower states, in the DFT code (169 atoms): 55 s on one H200.", "PBEsol relaxation and search for lower states of the perfect supercell, in the DFT code (168 atoms): 95 s on 8 vCPUs (AMD EPYC).", "PBEsol relaxation and search for lower states, in the DFT code (169 atoms): 171 s on 8 vCPUs (AMD EPYC).", "PBEsol saddle search and search for lower states, in the DFT code (169 atoms): 217 s on 8 vCPUs (AMD EPYC)."]}